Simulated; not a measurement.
{"formula": "Cs3Pu2Cl8", "space_group": "P-1", "property": "magnetic ground state among collinear orders", "method": {"name": "r²SCAN+rVV10", "program": "dft", "known_error": "On compounds of Ce, Yb and the actinides in our tests, it told rightly whether a magnet has a net moment or is an antiferromagnet in 29 of 41, and gave moments to 30 of 43 that have no magnetic order."}, "notes": ["The moments are spins alone, and a site's is that within a sphere whose radius is about 0.4 of its atom's shortest bond.", "The values with spin–orbit coupling rest on a further run, with no atom moved and the spins started along c. All the others leave it out. A small change in an actinide's spin doesn't show that the coupling matters little.", "A partly filled 5f shell has several states in r²SCAN, and a calculation can end in one that is up to 0.1 eV per atom above the lowest, with another gap and another ranking of the magnetic orders. In our tests, r²SCAN put plutonium's dihalides, Pu₂Cl₅ and Pu₂Br₅ 50 to 150 meV per atom below mixtures of the metal and the trihalide. That is doubtful, since a study of the phase diagram of Pu and PuCl₃ found no lower chloride (Los Alamos report LADC-5728).", "The moments on plutonium are the spins alone, without the orbital moment, which opposes the spin and is usually as large or larger. The real moments on plutonium, and their order, may be quite different, or they may vanish. With five 5f electrons plutonium's real moment is about 1 μB at most, and with six it is zero, so a larger spin here doesn't mean a larger real moment.", "r²SCAN puts the filled 5f levels of plutonium too high and the empty ones too low, so the real gap may be much wider than r²SCAN's, as it was by 1.5 to 2 eV in our tests of three dioxides."], "caution": "Some of these results are doubtful; see the notes after them.", "values": {"magnetic_order": "ferromagnetic", "kind_of_order_is_decided_in_this_method": false, "net_moment_μB_per_formula_unit": 11.0, "magnetisation_T": 0.28, "site_moments_μB": {"Pu": 5.08}, "with_spin_orbit": {"sizes_of_spin_moments_μB": {"Pu": 4.92}, "net_spin_moment_μB_per_formula_unit": 10.73}, "without_it_on_the_same_k_points": {"sizes_of_spin_moments_μB": {"Pu": 5.08}, "net_spin_moment_μB_per_formula_unit": 11.0}}, "structure": {"cell": {"a": 7.319, "b": 7.234, "c": 9.982, "alpha": 112.69, "beta": 90.79, "gamma": 108.92}, "sites": [["Cs", "1a", 0, 0, 0], ["Cs", "2i", 0.398, 0.7581, 0.1748], ["Pu", "2i", 0.2513, 0.4864, 0.6078], ["Cl", "2i", 0.0524, 0.7699, 0.6355], ["Cl", "2i", 0.0952, 0.3481, 0.8175], ["Cl", "2i", 0.4775, 0.2375, 0.4975], ["Cl", "2i", 0.5392, 0.7484, 0.8506]], "relaxed_in": "r²SCAN+rVV10", "starting_structure": "a calculated one from the Alexandria database"}, "ground_state": {"method": "r²SCAN+rVV10", "program": "dft", "energy_above_hull_meV_per_atom": 34}, "notes_on_the_results": {"notes": ["By their coarse meshes of k-points, the list's energies can be several meV off.", "The crystal's relaxation moved far from the starting structure.", "The magnetic order is undecided, since the lowest states are too close to rank with confidence. One of them has opposed spins and no net moment, and the values are for another.", "This is the lowest state found from 22 collinear starts. The list's distances and energies, per Pu, are from rougher runs with fewer k-points, on the structure relaxed from parallel spins. With the full k-points, and relaxed only where that promised a gain, the best other state lies within 0.1 meV per Pu of it. In the rougher runs, an opposed order at +3.4 meV per Pu has a gap in r²SCAN+rVV10 that is 0.07 eV wider than parallel spins'. The list leaves out further states, from +3.3 up."]}}